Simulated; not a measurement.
{"formula": "Sc3Ir5Si2", "space_group": "P4/mbm", "property": "Mössbauer parameters", "of": {"nucleus": "193Ir"}, "method": {"name": "r²SCAN", "program": "dft", "known_error": "These runs use's own PAW data, which differ from the ground state's."}, "notes": ["Spin–orbit coupling is left out, which can move the gradients at and beside Ir. In our tests it moved some heavy elements' by next to nothing, and Bi's in Bi₂Se₃ by over half.", "The line was fitted to shifts from −2.26 to +0.26 mm/s, so one outside that range may be further off."], "values": {"sites": {"Ir1": {"isomer_shift_mm_per_s": 0.36, "quadrupole_splitting_mm_per_s": 3.37, "Vzz_1e21_V_per_m2": 21.5, "asymmetry": 0.33, "Vzz_axis": "along c"}, "Ir2": {"isomer_shift_mm_per_s": 0.31, "quadrupole_splitting_mm_per_s": 3.81, "Vzz_1e21_V_per_m2": 23.6, "asymmetry": 0.54, "Vzz_axis": "along c"}}, "mean_isomer_shift_mm_per_s": 0.32}, "structure": {"cell": {"a": 9.511, "c": 3.467}, "sites": [["Sc", "2a", 0, 0, 0], ["Sc", "4g", 0.173, 0.673, 0], ["Ir", "2c", 0, 0.5, 0.5], ["Ir", "8j", 0.0706, 0.2128, 0.5], ["Si", "4g", 0.3739, 0.8739, 0]], "relaxed_in": "r²SCAN", "starting_structure": "a calculated one from the Alexandria database"}, "ground_state": {"method": "r²SCAN", "program": "dft", "energy_above_hull_meV_per_atom": 19, "magnetic_order": "none"}, "notes_on_the_results": {"notes": ["The parameters are for atoms at rest. Velocities are for the γ ray of 73 keV. The splitting has the sign of eQVzz, for the ground level's tabulated quadrupole moment Q of +751 mb (Stone, IAEA, INDC(NDS)-0833, 2021). A site's number counts its element's sites in the structure's order.", "By Löwdin's projections in the DFT code, Ir1's d orbitals hold 8.12 electrons, and dxy + dx²−y² − (dxz + dyz)/2 − dz² is −0.05, with z along the axis of Vzz; Ir2's d orbitals hold 8.11 electrons, and dxy + dx²−y² − (dxz + dyz)/2 − dz² is −0.04, with z along the axis of Vzz. These counts move charge from anions to cations, so they compare only between sites with like neighbours, and to about 0.03 electron. A positive imbalance makes Vzz more positive, but uneven p orbitals, which aren't counted, often outweigh it.", "The isomer shift is against Ir metal, from the density at the nucleus by a straight line that is fitted to the measured shifts of 7 sites. So few sites make the known error itself unsure, and five of them are complex ions, which we calculated in salts of our own choice."]}, "run_times": {"this_property": ["r²SCAN single point with electric field gradients (20 atoms, 576 k-points): 1.8 min on 4 vCPUs (Intel Xeon).", "r²SCAN single point with electric field gradients on a coarser k-mesh as a check (20 atoms, 288 k-points): 94 s on 4 vCPUs (Intel Xeon).", "r²SCAN single point (20 atoms, 288 k-points): 18 s on 16 vCPUs (Intel Xeon).", "Together these used 18 vCPU-minutes."]}}